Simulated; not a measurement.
{"material": "amorphous Si₀.₉Tm₀.₁O₁.₉₅ on 4H-SiC", "family": "amorphous insulators on GaN and silicon carbide", "design": {"channel": "4H-SiC", "host": "Si", "guest": "Tm", "share": 0.1, "nitrogen": 0}, "what": "one periodic stack of amorphous Si₀.₉Tm₀.₁O₁.₉₅ and 4H-SiC(0001), with two interfaces", "formula": "Tm4C120H24O82Si152", "method": "Quenched from the melt with the learned potential PET-MAD, and partly relaxed in r²SCAN (our DFT code) with the channel's inner planes held. The barriers use this stack's line-up, HSE06 edges for the channel, and dielectric-dependent PBE0 edges for the vibrating glass. The channel is two mirrored halves, whose backs are capped with hydrogen and face each other across a gap.", "check_against_measurements": {"summary": "Barriers for holes were compared with 18 photoemission values from three groups, mostly of simple oxides on GaN. A change of insulator within one group's values was 0.63 eV off, against 1.03 eV for predicting no change, but among the metal oxides alone it was hardly better than predicting no change. Barriers for electrons failed the same check (1.6 eV off, no better than no change), and oxynitrides, the interface's own dipole and the other properties are unchecked.", "properties": {"barrier for holes": {"bar": "missed, with an error in a change of 0.63 eV, where 0.5 was allowed and predicting no change gives 1.03", "least_change_taken_as_resolved": "0.65 eV"}}, "failed": {"barrier for electrons": "an error in a change of 1.63 eV, against a bar of 0.50 and 1.60 for predicting no change"}}, "known_limit": "Against 12 measured cases on GaN and SiC, ten of this method's conduction edges were within about 0.8 eV, as often high as low. MgO's was about 3 eV too low, and that of an oxide of Al and Ti 1.5 eV too high. So a change in the barrier for electrons between insulators was no better than predicting none. Where our DFT code holds a lanthanide's 4f shell in the core, it uses pslibrary's PAW files with an added f projector. That projector was set by agreement with VASP, so a repeat in VASP isn't wholly independent.", "caveats": ["The learned potential treated Tm as Lu. DFT has Tm with its 4f shell in the core, so the edges leave out any 4f levels.", "By our own rule, a cell is partly crystallised if its cations' strongest Bragg peak is over half a perfect crystal's. Glassy ones have 0.15 to 0.4 of it, and some lie between.", "The hybrid's gaps of these glasses can miss those of real films by about 2 eV either way. Silica's is 9.9 eV against a measured 8.9 (Afanas'ev and Stesmans, 2000), and MgO's barriers on GaN are 2.3 eV for holes and 0.1 for electrons, against a measured 1.2 and 2.8 (Supardan and colleagues, 2019)."], "against_photoemission": "This very pair wasn't compared. In the check's SiO₂ on 4H-SiC, the insulator's conduction edge over the channel's valence edge is 0.13 eV above one group's measured value, and the barrier for holes is 0.88 eV above one group's measured value. This design may miss by another amount.", "quench_ps": 13.8, "partly_crystallised": false, "strongest_bragg_peak_of_the_cations": 0.217, "barriers_ev": {"electrons": 3.74, "holes": 2.054}, "r2scan_gap_at_one_k_point_ev": 2.465, "largest_force_left_ev_angstrom": 0.071, "structure_from_learned_potential": {"lattice_angstrom": [[9.228, 5.328, 0.0], [-9.228, 5.328, 0.0], [0.0, 0.0, 45.108]], "sites_fractional": [["Si", 0.0054, 0.5064, 0.6076], ["Si", 0.1601, 0.8324, 0.6062], ["Si", 0.9963, 0.0012, 0.6081], ["Si", 0.1687, 0.3337, 0.6093], ["Si", 0.3401, 0.6682, 0.6074], ["Si", 0.3398, 0.1707, 0.6084], ["Si", 0.5012, 0.5034, 0.6049], ["Si", 0.6681, 0.8369, 0.6061], ["Si", 0.4915, 0.9933, 0.6089], ["Si", 0.6698, 0.3413, 0.6075], ["Si", 0.8335, 0.6706, 0.6043], ["Si", 0.8314, 0.1649, 0.6087], ["C", 0.1715, 0.6702, 0.5935], ["C", 0.3305, 0.0001, 0.5943], ["C", 0.1681, 0.1665, 0.5955], ["C", 0.3321, 0.4984, 0.5934], ["C", 0.5023, 0.8364, 0.5931], ["C", 0.5024, 0.3363, 0.593], ["C", 0.6662, 0.6704, 0.5919], ["C", 0.8335, 0.0029, 0.5927], ["C", 0.663, 0.1671, 0.5967], ["C", 0.8372, 0.5031, 0.5928], ["C", 0.9979, 0.8376, 0.5926], ["C", 0.9999, 0.3342, 0.5958], ["Si", 0.1677, 0.6672, 0.5517], ["Si", 0.3329, 0.0, 0.5519], ["Si", 0.167, 0.1666, 0.5524], ["Si", 0.3326, 0.4992, 0.5516], ["Si", 0.5004, 0.8341, 0.5515], ["Si", 0.5002, 0.3335, 0.5513], ["Si", 0.6664, 0.6676, 0.5506], ["Si", 0.8334, 0.0005, 0.5513], ["Si", 0.6658, 0.1664, 0.5526], ["Si", 0.8341, 0.5001, 0.5513], ["Si", 0.9997, 0.8345, 0.5511], ["Si", 0.0, 0.3333, 0.5525], ["C", 0.1667, 0.5, 0.5379], ["C", 0.3333, 0.8333, 0.5379], ["C", 0.1667, 1.0, 0.5379], ["C", 0.3333, 0.3333, 0.5379], ["C", 0.5, 0.6667, 0.5379], ["C", 0.5, 0.1667, 0.5379], ["C", 0.6667, 0.5, 0.5379], ["C", 0.8333, 0.8333, 0.5379], ["C", 0.6667, 1.0, 0.5379], ["C", 0.8333, 0.3333, 0.5379], ["C", 0.0, 0.6667, 0.5379], ["C", 0.0, 0.1667, 0.5379], ["Si", 0.1667, 0.5, 0.4959], ["Si", 0.3333, 0.8333, 0.4959], ["Si", 0.1667, 1.0, 0.4959], ["Si", 0.3333, 0.3333, 0.4959], ["Si", 0.5, 0.6667, 0.4959], ["Si", 0.5, 0.1667, 0.4959], ["Si", 0.6667, 0.5, 0.4959], ["Si", 0.8333, 0.8333, 0.4959], ["Si", 0.6667, 1.0, 0.4959], ["Si", 0.8333, 0.3333, 0.4959], ["Si", 0.0, 0.6667, 0.4959], ["Si", 0.0, 0.1667, 0.4959], ["C", 0.1667, 0.6667, 0.4819], ["C", 0.3333, 0.0, 0.4819], ["C", 0.1667, 0.1667, 0.4819], ["C", 0.3333, 0.5, 0.4819], ["C", 0.5, 0.8333, 0.4819], ["C", 0.5, 0.3333, 0.4819], ["C", 0.6667, 0.6667, 0.4819], ["C", 0.8333, 0.0, 0.4819], ["C", 0.6667, 0.1667, 0.4819], ["C", 0.8333, 0.5, 0.4819], ["C", 0.0, 0.8333, 0.4819], ["C", 0.0, 0.3333, 0.4819], ["Si", 0.1667, 0.6667, 0.4401], ["Si", 0.3333, 0.0, 0.4401], ["Si", 0.1667, 0.1667, 0.4401], ["Si", 0.3333, 0.5, 0.4401], ["Si", 0.5, 0.8333, 0.4401], ["Si", 0.5, 0.3333, 0.4401], ["Si", 0.6667, 0.6667, 0.4401], ["Si", 0.8333, 0.0, 0.4401], ["Si", 0.6667, 0.1667, 0.4401], ["Si", 0.8333, 0.5, 0.4401], ["Si", 0.0, 0.8333, 0.4401], ["Si", 0.0, 0.3333, 0.4401], ["C", 1.0, 0.5, 0.4262], ["C", 0.1667, 0.8333, 0.4262], ["C", 0.0, 0.0, 0.4262], ["C", 0.1667, 0.3333, 0.4262], ["C", 0.3333, 0.6667, 0.4262], ["C", 0.3333, 0.1667, 0.4262], ["C", 0.5, 0.5, 0.4262], ["C", 0.6667, 0.8333, 0.4262], ["C", 0.5, 1.0, 0.4262], ["C", 0.6667, 0.3333, 0.4262], ["C", 0.8333, 0.6667, 0.4262], ["C", 0.8333, 0.1667, 0.4262], ["Si", 1.0, 0.5, 0.3843], ["Si", 0.1667, 0.8333, 0.3843], ["Si", 0.0, 0.0, 0.3843], ["Si", 0.1667, 0.3333, 0.3843], ["Si", 0.3333, 0.6667, 0.3843], ["Si", 0.3333, 0.1667, 0.3843], ["Si", 0.5, 0.5, 0.3843], ["Si", 0.6667, 0.8333, 0.3843], ["Si", 0.5, 1.0, 0.3843], ["Si", 0.6667, 0.3333, 0.3843], ["Si", 0.8333, 0.6667, 0.3843], ["Si", 0.8333, 0.1667, 0.3843], ["C", 0.1667, 0.6667, 0.3703], ["C", 0.3333, 0.0, 0.3703], ["C", 0.1667, 0.1667, 0.3703], ["C", 0.3333, 0.5, 0.3703], ["C", 0.5, 0.8333, 0.3703], ["C", 0.5, 0.3333, 0.3703], ["C", 0.6667, 0.6667, 0.3703], ["C", 0.8333, 0.0, 0.3703], ["C", 0.6667, 0.1667, 0.3703], ["C", 0.8333, 0.5, 0.3703], ["C", 0.0, 0.8333, 0.3703], ["C", 0.0, 0.3333, 0.3703], ["H", 0.1667, 0.6667, 0.3465], ["H", 0.3333, 0.0, 0.3465], ["H", 0.1667, 0.1667, 0.3465], ["H", 0.3333, 0.5, 0.3465], ["H", 0.5, 0.8333, 0.3465], ["H", 0.5, 0.3333, 0.3465], ["H", 0.6667, 0.6667, 0.3465], ["H", 0.8333, 0.0, 0.3465], ["H", 0.6667, 0.1667, 0.3465], ["H", 0.8333, 0.5, 0.3465], ["H", 0.0, 0.8333, 0.3465], ["H", 0.0, 0.3333, 0.3465], ["Si", 0.0034, 0.501, 0.999], ["Si", 0.1623, 0.8334, 0.0018], ["Si", 0.0007, 0.0022, 0.002], ["Si", 0.1624, 0.3341, 0.9994], ["Si", 0.3353, 0.6782, 0.0003], ["Si", 0.3316, 0.1684, 0.0015], ["Si", 0.498, 0.4987, 0.0015], ["Si", 0.6748, 0.8436, 0.9998], ["Si", 0.4962, 0.0032, 0.0013], ["Si", 0.6581, 0.3275, 0.998], ["Si", 0.8228, 0.6666, 0.9974], ["Si", 0.8355, 0.1655, 0.0003], ["C", 0.1653, 0.6679, 0.0147], ["C", 0.3303, 0.0006, 0.0153], ["C", 0.1672, 0.1706, 0.0141], ["C", 0.3309, 0.5042, 0.0123], ["C", 0.5047, 0.8401, 0.0136], ["C", 0.4993, 0.333, 0.0151], ["C", 0.6635, 0.6702, 0.0138], ["C", 0.8358, 0.0034, 0.0161], ["C", 0.6665, 0.1671, 0.0127], ["C", 0.8299, 0.4993, 0.01], ["C", 0.9937, 0.8299, 0.0132], ["C", 0.9978, 0.334, 0.0142], ["Si", 0.1663, 0.6664, 0.0562], ["Si", 0.3331, 0.0001, 0.0566], ["Si", 0.1668, 0.1677, 0.0561], ["Si", 0.3326, 0.5009, 0.0554], ["Si", 0.5013, 0.8347, 0.0559], ["Si", 0.5004, 0.3332, 0.0563], ["Si", 0.6666, 0.6678, 0.0557], ["Si", 0.8336, 0.0006, 0.0567], ["Si", 0.6667, 0.1668, 0.0556], ["Si", 0.8324, 0.4998, 0.0545], ["Si", 0.998, 0.8319, 0.0557], ["Si", 0.9996, 0.3333, 0.0559], ["C", 0.1667, 0.5, 0.0697], ["C", 0.3333, 0.8333, 0.0697], ["C", 0.1667, 1.0, 0.0697], ["C", 0.3333, 0.3333, 0.0697], ["C", 0.5, 0.6667, 0.0697], ["C", 0.5, 0.1667, 0.0697], ["C", 0.6667, 0.5, 0.0697], ["C", 0.8333, 0.8333, 0.0697], ["C", 0.6667, 1.0, 0.0697], ["C", 0.8333, 0.3333, 0.0697], ["C", 0.0, 0.6667, 0.0697], ["C", 0.0, 0.1667, 0.0697], ["Si", 0.1667, 0.5, 0.1116], ["Si", 0.3333, 0.8333, 0.1116], ["Si", 0.1667, 1.0, 0.1116], ["Si", 0.3333, 0.3333, 0.1116], ["Si", 0.5, 0.6667, 0.1116], ["Si", 0.5, 0.1667, 0.1116], ["Si", 0.6667, 0.5, 0.1116], ["Si", 0.8333, 0.8333, 0.1116], ["Si", 0.6667, 1.0, 0.1116], ["Si", 0.8333, 0.3333, 0.1116], ["Si", 0.0, 0.6667, 0.1116], ["Si", 0.0, 0.1667, 0.1116], ["C", 0.1667, 0.6667, 0.1256], ["C", 0.3333, 0.0, 0.1256], ["C", 0.1667, 0.1667, 0.1256], ["C", 0.3333, 0.5, 0.1256], ["C", 0.5, 0.8333, 0.1256], ["C", 0.5, 0.3333, 0.1256], ["C", 0.6667, 0.6667, 0.1256], ["C", 0.8333, 0.0, 0.1256], ["C", 0.6667, 0.1667, 0.1256], ["C", 0.8333, 0.5, 0.1256], ["C", 0.0, 0.8333, 0.1256], ["C", 0.0, 0.3333, 0.1256], ["Si", 0.1667, 0.6667, 0.1675], ["Si", 0.3333, 0.0, 0.1675], ["Si", 0.1667, 0.1667, 0.1675], ["Si", 0.3333, 0.5, 0.1675], ["Si", 0.5, 0.8333, 0.1675], ["Si", 0.5, 0.3333, 0.1675], ["Si", 0.6667, 0.6667, 0.1675], ["Si", 0.8333, 0.0, 0.1675], ["Si", 0.6667, 0.1667, 0.1675], ["Si", 0.8333, 0.5, 0.1675], ["Si", 0.0, 0.8333, 0.1675], ["Si", 0.0, 0.3333, 0.1675], ["C", 1.0, 0.5, 0.1813], ["C", 0.1667, 0.8333, 0.1813], ["C", 0.0, 0.0, 0.1813], ["C", 0.1667, 0.3333, 0.1813], ["C", 0.3333, 0.6667, 0.1813], ["C", 0.3333, 0.1667, 0.1813], ["C", 0.5, 0.5, 0.1813], ["C", 0.6667, 0.8333, 0.1813], ["C", 0.5, 1.0, 0.1813], ["C", 0.6667, 0.3333, 0.1813], ["C", 0.8333, 0.6667, 0.1813], ["C", 0.8333, 0.1667, 0.1813], ["Si", 1.0, 0.5, 0.2233], ["Si", 0.1667, 0.8333, 0.2233], ["Si", 0.0, 0.0, 0.2233], ["Si", 0.1667, 0.3333, 0.2233], ["Si", 0.3333, 0.6667, 0.2233], ["Si", 0.3333, 0.1667, 0.2233], ["Si", 0.5, 0.5, 0.2233], ["Si", 0.6667, 0.8333, 0.2233], ["Si", 0.5, 1.0, 0.2233], ["Si", 0.6667, 0.3333, 0.2233], ["Si", 0.8333, 0.6667, 0.2233], ["Si", 0.8333, 0.1667, 0.2233], ["C", 0.1667, 0.6667, 0.2373], ["C", 0.3333, 0.0, 0.2373], ["C", 0.1667, 0.1667, 0.2373], ["C", 0.3333, 0.5, 0.2373], ["C", 0.5, 0.8333, 0.2373], ["C", 0.5, 0.3333, 0.2373], ["C", 0.6667, 0.6667, 0.2373], ["C", 0.8333, 0.0, 0.2373], ["C", 0.6667, 0.1667, 0.2373], ["C", 0.8333, 0.5, 0.2373], ["C", 0.0, 0.8333, 0.2373], ["C", 0.0, 0.3333, 0.2373], ["H", 0.1667, 0.6667, 0.261], ["H", 0.3333, 0.0, 0.261], ["H", 0.1667, 0.1667, 0.261], ["H", 0.3333, 0.5, 0.261], ["H", 0.5, 0.8333, 0.261], ["H", 0.5, 0.3333, 0.261], ["H", 0.6667, 0.6667, 0.261], ["H", 0.8333, 0.0, 0.261], ["H", 0.6667, 0.1667, 0.261], ["H", 0.8333, 0.5, 0.261], ["H", 0.0, 0.8333, 0.261], ["H", 0.0, 0.3333, 0.261], ["O", 0.1468, 0.8232, 0.8742], ["Si", 0.2066, 0.3317, 0.6809], ["Si", 0.508, 0.4742, 0.8347], ["O", 0.8716, 0.8671, 0.8074], ["Si", 0.6789, 0.5241, 0.6549], ["O", 0.4608, 0.9622, 0.6447], ["O", 0.4283, 0.7154, 0.8847], ["O", 0.2489, 0.5437, 0.9264], ["O", 0.9177, 0.294, 0.8598], ["O", 0.258, 0.0789, 0.7675], ["O", 0.1769, 0.3303, 0.6452], ["Si", 0.6134, 0.4433, 0.7163], ["O", 0.5494, 0.449, 0.8017], ["O", 0.1615, 0.028, 0.9011], ["Tm", 0.3723, 0.3282, 0.7686], ["Si", 0.2796, 0.9744, 0.8918], ["Si", 0.0366, 0.0623, 0.8903], ["O", 0.7942, 0.9696, 0.694], ["O", 0.5142, 0.4721, 0.7375], ["Tm", 0.7216, 0.423, 0.7862], ["O", 0.0856, 0.7053, 0.738], ["O", 0.7106, 0.8767, 0.9639], ["O", 0.8402, 0.1828, 0.7325], ["O", 0.3395, 0.1662, 0.9653], ["O", 0.4801, 0.8649, 0.6969], ["Si", 0.0149, 0.2949, 0.7316], ["O", 0.0201, 0.5304, 0.6438], ["O", 0.3473, 0.7285, 0.9652], ["O", 0.9065, 0.0247, 0.9154], ["O", 0.4249, 0.9745, 0.7459], ["O", 0.1467, 0.332, 0.9634], ["Tm", 0.0019, 0.8955, 0.7707], ["O", 0.0548, 0.2772, 0.6977], ["Si", 0.0575, 0.6736, 0.8066], ["O", 0.3555, 0.3323, 0.8454], ["O", 0.1546, 0.6231, 0.787], ["O", 0.6221, 0.2884, 0.9618], ["O", 0.8053, 0.0733, 0.8256], ["O", 0.2515, 0.2111, 0.6902], ["O", 0.7633, 0.3668, 0.8908], ["Si", 0.6307, 0.5852, 0.9425], ["O", 0.3826, 0.4493, 0.8959], ["Tm", 0.4959, 0.6693, 0.6767], ["Si", 0.4039, 0.5983, 0.9101], ["Si", 0.4693, 0.1658, 0.9463], ["O", 0.0673, 0.1375, 0.8098], ["O", 0.3279, 0.4862, 0.692], ["O", 0.8447, 0.148, 0.9641], ["Si", 0.1076, 0.2897, 0.7933], ["O", 0.2346, 0.4937, 0.8553], ["O", 0.7859, 0.6622, 0.9614], ["O", 0.678, 0.3786, 0.6437], ["Si", 0.0994, 0.4251, 0.9414], ["O", 0.3701, 0.6694, 0.6421], ["O", 0.4316, 0.0201, 0.8032], ["O", 0.5289, 0.2923, 0.6967], ["Si", 0.721, 0.4925, 0.886], ["O", 0.2287, 0.7371, 0.6804], ["O", 0.9489, 0.6337, 0.6879], ["O", 0.6434, 0.4909, 0.9167], ["O", 0.1657, 0.8477, 0.8132], ["Si", 0.3773, 0.1793, 0.6803], ["O", 0.3363, 0.6977, 0.7421], ["Si", 0.4092, 0.0762, 0.7711], ["Si", 0.8518, 0.2447, 0.8265], ["O", 0.9525, 0.9843, 0.8603], ["O", 0.6298, 0.8992, 0.742], ["O", 0.9725, 0.3237, 0.9184], ["O", 0.1228, 0.2347, 0.8827], ["O", 0.968, 0.9961, 0.6446], ["O", 0.818, 0.6628, 0.6405], ["O", 0.0414, 0.5496, 0.8912], ["Si", 0.467, 0.86, 0.7344], ["O", 0.5052, 0.4816, 0.966], ["O", 0.5553, 0.6723, 0.9286], ["O", 0.9131, 0.0033, 0.7496], ["O", 0.0622, 0.4627, 0.7369], ["O", 0.6598, 0.5645, 0.6884], ["O", 0.8234, 0.1353, 0.6449], ["Si", 0.1646, 0.6209, 0.7514], ["O", 0.7383, 0.2915, 0.8167], ["O", 0.0034, 0.5976, 0.8384], ["O", 0.1115, 0.2672, 0.7562], ["O", 0.1742, 0.8376, 0.9656], ["Si", 0.3142, 0.8458, 0.9495], ["O", 0.0321, 0.5016, 0.9633], ["Si", 0.8255, 0.9946, 0.6593], ["O", 0.3539, 0.7777, 0.8343], ["Si", 0.7958, 0.0095, 0.7304], ["O", 0.4989, 0.6231, 0.8366], ["O", 0.4301, 0.129, 0.9127], ["O", 0.7735, 0.4834, 0.731], ["Si", 0.019, 0.6643, 0.8718], ["O", 0.9945, 0.0056, 0.9662], ["Si", 0.3778, 0.6568, 0.8509], ["Si", 0.9215, 0.3785, 0.8894], ["O", 0.3738, 0.1848, 0.6439], ["O", 0.4645, 0.0058, 0.9628], ["O", 0.6291, 0.4763, 0.8568], ["Si", 0.3288, 0.9173, 0.8298], ["O", 0.867, 0.6493, 0.8826], ["O", 0.3407, 0.0176, 0.6889], ["O", 0.9178, 0.641, 0.7872], ["O", 0.8861, 0.7678, 0.7326], ["Si", 0.2653, 0.3685, 0.8693], ["Si", 0.3715, 0.8957, 0.6756], ["Si", 0.8628, 0.0141, 0.9498], ["O", 0.9835, 0.3271, 0.8019], ["Si", 0.0744, 0.6757, 0.664], ["O", 0.5327, 0.2436, 0.7651], ["Si", 0.9236, 0.6499, 0.7234], ["Si", 0.9159, 0.0075, 0.8262], ["O", 0.6828, 0.8478, 0.6436], ["O", 0.1247, 0.816, 0.6418], ["O", 0.3076, 0.8642, 0.9153], ["O", 0.3689, 0.019, 0.8595], ["O", 0.2729, 0.4089, 0.7966], ["O", 0.5292, 0.5178, 0.6416]]}, "structure_after_r2scan": {"lattice_angstrom": [[9.228, 5.328, 0.0], [-9.228, 5.328, 0.0], [0.0, 0.0, 45.108]], "sites_fractional": [["Si", 0.0057, 0.5042, 0.6076], ["Si", 0.1605, 0.83, 0.6064], ["Si", 0.9969, 0.9992, 0.608], ["Si", 0.1693, 0.3312, 0.6096], ["Si", 0.3408, 0.6661, 0.6077], ["Si", 0.3399, 0.1681, 0.6084], ["Si", 0.5015, 0.5011, 0.6051], ["Si", 0.6682, 0.8346, 0.606], ["Si", 0.4919, 0.9912, 0.6089], ["Si", 0.67, 0.3386, 0.6075], ["Si", 0.8336, 0.6682, 0.6045], ["Si", 0.8317, 0.1626, 0.6089], ["C", 0.172, 0.6682, 0.5935], ["C", 0.3307, 0.9979, 0.5943], ["C", 0.1686, 0.1648, 0.5954], ["C", 0.3323, 0.4962, 0.5935], ["C", 0.5024, 0.8346, 0.593], ["C", 0.5022, 0.3341, 0.5929], ["C", 0.6665, 0.6684, 0.5919], ["C", 0.8338, 0.001, 0.5926], ["C", 0.6636, 0.165, 0.5967], ["C", 0.8376, 0.5011, 0.5928], ["C", 0.9983, 0.8354, 0.5927], ["C", 0.0004, 0.3321, 0.5959], ["Si", 0.1681, 0.667, 0.5518], ["Si", 0.3328, 0.9995, 0.5521], ["Si", 0.167, 0.1661, 0.5526], ["Si", 0.3326, 0.4989, 0.5517], ["Si", 0.5004, 0.8338, 0.5516], ["Si", 0.5001, 0.3332, 0.5515], ["Si", 0.6664, 0.6673, 0.5508], ["Si", 0.8334, 0.0002, 0.5514], ["Si", 0.6658, 0.1661, 0.5527], ["Si", 0.8342, 0.4999, 0.5514], ["Si", 0.9996, 0.8342, 0.5512], ["Si", 0.0001, 0.3329, 0.5527], ["C", 0.1667, 0.5, 0.5379], ["C", 0.3333, 0.8333, 0.5379], ["C", 0.1667, 1.0, 0.5379], ["C", 0.3333, 0.3333, 0.5379], ["C", 0.5, 0.6667, 0.5379], ["C", 0.5, 0.1667, 0.5379], ["C", 0.6667, 0.5, 0.5379], ["C", 0.8333, 0.8333, 0.5379], ["C", 0.6667, 1.0, 0.5379], ["C", 0.8333, 0.3333, 0.5379], ["C", 0.0, 0.6667, 0.5379], ["C", 0.0, 0.1667, 0.5379], ["Si", 0.1667, 0.5, 0.4959], ["Si", 0.3333, 0.8333, 0.4959], ["Si", 0.1667, 1.0, 0.4959], ["Si", 0.3333, 0.3333, 0.4959], ["Si", 0.5, 0.6667, 0.4959], ["Si", 0.5, 0.1667, 0.4959], ["Si", 0.6667, 0.5, 0.4959], ["Si", 0.8333, 0.8333, 0.4959], ["Si", 0.6667, 1.0, 0.4959], ["Si", 0.8333, 0.3333, 0.4959], ["Si", 0.0, 0.6667, 0.4959], ["Si", 0.0, 0.1667, 0.4959], ["C", 0.1667, 0.6667, 0.4819], ["C", 0.3333, 0.0, 0.4819], ["C", 0.1667, 0.1667, 0.4819], ["C", 0.3333, 0.5, 0.4819], ["C", 0.5, 0.8333, 0.4819], ["C", 0.5, 0.3333, 0.4819], ["C", 0.6667, 0.6667, 0.4819], ["C", 0.8333, 0.0, 0.4819], ["C", 0.6667, 0.1667, 0.4819], ["C", 0.8333, 0.5, 0.4819], ["C", 0.0, 0.8333, 0.4819], ["C", 0.0, 0.3333, 0.4819], ["Si", 0.1667, 0.6667, 0.4401], ["Si", 0.3333, 0.0, 0.4401], ["Si", 0.1667, 0.1667, 0.4401], ["Si", 0.3333, 0.5, 0.4401], ["Si", 0.5, 0.8333, 0.4401], ["Si", 0.5, 0.3333, 0.4401], ["Si", 0.6667, 0.6667, 0.4401], ["Si", 0.8333, 0.0, 0.4401], ["Si", 0.6667, 0.1667, 0.4401], ["Si", 0.8333, 0.5, 0.4401], ["Si", 0.0, 0.8333, 0.4401], ["Si", 0.0, 0.3333, 0.4401], ["C", 1.0, 0.5, 0.4262], ["C", 0.1667, 0.8333, 0.4262], ["C", 0.0, 0.0, 0.4262], ["C", 0.1667, 0.3333, 0.4262], ["C", 0.3333, 0.6667, 0.4262], ["C", 0.3333, 0.1667, 0.4262], ["C", 0.5, 0.5, 0.4262], ["C", 0.6667, 0.8333, 0.4262], ["C", 0.5, 1.0, 0.4262], ["C", 0.6667, 0.3333, 0.4262], ["C", 0.8333, 0.6667, 0.4262], ["C", 0.8333, 0.1667, 0.4262], ["Si", 1.0, 0.5, 0.3843], ["Si", 0.1667, 0.8333, 0.3843], ["Si", 0.0, 0.0, 0.3843], ["Si", 0.1667, 0.3333, 0.3843], ["Si", 0.3333, 0.6667, 0.3843], ["Si", 0.3333, 0.1667, 0.3843], ["Si", 0.5, 0.5, 0.3843], ["Si", 0.6667, 0.8333, 0.3843], ["Si", 0.5, 1.0, 0.3843], ["Si", 0.6667, 0.3333, 0.3843], ["Si", 0.8333, 0.6667, 0.3843], ["Si", 0.8333, 0.1667, 0.3843], ["C", 0.1667, 0.6667, 0.3703], ["C", 0.3333, 0.0, 0.3703], ["C", 0.1667, 0.1667, 0.3703], ["C", 0.3333, 0.5, 0.3703], ["C", 0.5, 0.8333, 0.3703], ["C", 0.5, 0.3333, 0.3703], ["C", 0.6667, 0.6667, 0.3703], ["C", 0.8333, 0.0, 0.3703], ["C", 0.6667, 0.1667, 0.3703], ["C", 0.8333, 0.5, 0.3703], ["C", 0.0, 0.8333, 0.3703], ["C", 0.0, 0.3333, 0.3703], ["H", 0.1667, 0.6667, 0.3465], ["H", 0.3333, 0.0, 0.3465], ["H", 0.1667, 0.1667, 0.3465], ["H", 0.3333, 0.5, 0.3465], ["H", 0.5, 0.8333, 0.3465], ["H", 0.5, 0.3333, 0.3465], ["H", 0.6667, 0.6667, 0.3465], ["H", 0.8333, 0.0, 0.3465], ["H", 0.6667, 0.1667, 0.3465], ["H", 0.8333, 0.5, 0.3465], ["H", 0.0, 0.8333, 0.3465], ["H", 0.0, 0.3333, 0.3465], ["Si", 0.0036, 0.4988, 0.9988], ["Si", 0.1629, 0.8316, 0.0016], ["Si", 0.0006, 0.0006, 0.0018], ["Si", 0.1628, 0.3323, 0.9995], ["Si", 0.3351, 0.6752, 0.0005], ["Si", 0.3316, 0.1666, 0.0013], ["Si", 0.4982, 0.4968, 0.0013], ["Si", 0.6741, 0.841, 0.9998], ["Si", 0.4958, 0.0007, 0.0013], ["Si", 0.6579, 0.3252, 0.9978], ["Si", 0.8232, 0.6646, 0.9973], ["Si", 0.8349, 0.163, 0.0001], ["C", 0.1649, 0.666, 0.0147], ["C", 0.3303, 0.9991, 0.0153], ["C", 0.1672, 0.1686, 0.0141], ["C", 0.3316, 0.5024, 0.0124], ["C", 0.5043, 0.8379, 0.0137], ["C", 0.4991, 0.3314, 0.015], ["C", 0.6635, 0.6681, 0.0139], ["C", 0.8356, 0.0013, 0.016], ["C", 0.6664, 0.1651, 0.0128], ["C", 0.8303, 0.4975, 0.0098], ["C", 0.9944, 0.8288, 0.0131], ["C", 0.9974, 0.3321, 0.0141], ["Si", 0.1661, 0.666, 0.056], ["Si", 0.3329, 0.9999, 0.0564], ["Si", 0.1668, 0.1674, 0.0559], ["Si", 0.3327, 0.5006, 0.0553], ["Si", 0.5014, 0.8344, 0.0558], ["Si", 0.5003, 0.3328, 0.0561], ["Si", 0.6665, 0.6675, 0.0556], ["Si", 0.8335, 0.0002, 0.0566], ["Si", 0.6667, 0.1664, 0.0554], ["Si", 0.8324, 0.4993, 0.0543], ["Si", 0.9981, 0.8316, 0.0555], ["Si", 0.9994, 0.3329, 0.0557], ["C", 0.1667, 0.5, 0.0697], ["C", 0.3333, 0.8333, 0.0697], ["C", 0.1667, 1.0, 0.0697], ["C", 0.3333, 0.3333, 0.0697], ["C", 0.5, 0.6667, 0.0697], ["C", 0.5, 0.1667, 0.0697], ["C", 0.6667, 0.5, 0.0697], ["C", 0.8333, 0.8333, 0.0697], ["C", 0.6667, 1.0, 0.0697], ["C", 0.8333, 0.3333, 0.0697], ["C", 0.0, 0.6667, 0.0697], ["C", 0.0, 0.1667, 0.0697], ["Si", 0.1667, 0.5, 0.1116], ["Si", 0.3333, 0.8333, 0.1116], ["Si", 0.1667, 1.0, 0.1116], ["Si", 0.3333, 0.3333, 0.1116], ["Si", 0.5, 0.6667, 0.1116], ["Si", 0.5, 0.1667, 0.1116], ["Si", 0.6667, 0.5, 0.1116], ["Si", 0.8333, 0.8333, 0.1116], ["Si", 0.6667, 1.0, 0.1116], ["Si", 0.8333, 0.3333, 0.1116], ["Si", 0.0, 0.6667, 0.1116], ["Si", 0.0, 0.1667, 0.1116], ["C", 0.1667, 0.6667, 0.1256], ["C", 0.3333, 0.0, 0.1256], ["C", 0.1667, 0.1667, 0.1256], ["C", 0.3333, 0.5, 0.1256], ["C", 0.5, 0.8333, 0.1256], ["C", 0.5, 0.3333, 0.1256], ["C", 0.6667, 0.6667, 0.1256], ["C", 0.8333, 0.0, 0.1256], ["C", 0.6667, 0.1667, 0.1256], ["C", 0.8333, 0.5, 0.1256], ["C", 0.0, 0.8333, 0.1256], ["C", 0.0, 0.3333, 0.1256], ["Si", 0.1667, 0.6667, 0.1675], ["Si", 0.3333, 0.0, 0.1675], ["Si", 0.1667, 0.1667, 0.1675], ["Si", 0.3333, 0.5, 0.1675], ["Si", 0.5, 0.8333, 0.1675], ["Si", 0.5, 0.3333, 0.1675], ["Si", 0.6667, 0.6667, 0.1675], ["Si", 0.8333, 0.0, 0.1675], ["Si", 0.6667, 0.1667, 0.1675], ["Si", 0.8333, 0.5, 0.1675], ["Si", 0.0, 0.8333, 0.1675], ["Si", 0.0, 0.3333, 0.1675], ["C", 1.0, 0.5, 0.1813], ["C", 0.1667, 0.8333, 0.1813], ["C", 0.0, 0.0, 0.1813], ["C", 0.1667, 0.3333, 0.1813], ["C", 0.3333, 0.6667, 0.1813], ["C", 0.3333, 0.1667, 0.1813], ["C", 0.5, 0.5, 0.1813], ["C", 0.6667, 0.8333, 0.1813], ["C", 0.5, 1.0, 0.1813], ["C", 0.6667, 0.3333, 0.1813], ["C", 0.8333, 0.6667, 0.1813], ["C", 0.8333, 0.1667, 0.1813], ["Si", 1.0, 0.5, 0.2233], ["Si", 0.1667, 0.8333, 0.2233], ["Si", 0.0, 0.0, 0.2233], ["Si", 0.1667, 0.3333, 0.2233], ["Si", 0.3333, 0.6667, 0.2233], ["Si", 0.3333, 0.1667, 0.2233], ["Si", 0.5, 0.5, 0.2233], ["Si", 0.6667, 0.8333, 0.2233], ["Si", 0.5, 1.0, 0.2233], ["Si", 0.6667, 0.3333, 0.2233], ["Si", 0.8333, 0.6667, 0.2233], ["Si", 0.8333, 0.1667, 0.2233], ["C", 0.1667, 0.6667, 0.2373], ["C", 0.3333, 0.0, 0.2373], ["C", 0.1667, 0.1667, 0.2373], ["C", 0.3333, 0.5, 0.2373], ["C", 0.5, 0.8333, 0.2373], ["C", 0.5, 0.3333, 0.2373], ["C", 0.6667, 0.6667, 0.2373], ["C", 0.8333, 0.0, 0.2373], ["C", 0.6667, 0.1667, 0.2373], ["C", 0.8333, 0.5, 0.2373], ["C", 0.0, 0.8333, 0.2373], ["C", 0.0, 0.3333, 0.2373], ["H", 0.1667, 0.6667, 0.261], ["H", 0.3333, 0.0, 0.261], ["H", 0.1667, 0.1667, 0.261], ["H", 0.3333, 0.5, 0.261], ["H", 0.5, 0.8333, 0.261], ["H", 0.5, 0.3333, 0.261], ["H", 0.6667, 0.6667, 0.261], ["H", 0.8333, 0.0, 0.261], ["H", 0.6667, 0.1667, 0.261], ["H", 0.8333, 0.5, 0.261], ["H", 0.0, 0.8333, 0.261], ["H", 0.0, 0.3333, 0.261], ["O", 0.1477, 0.8112, 0.874], ["Si", 0.2073, 0.3249, 0.681], ["Si", 0.5057, 0.4593, 0.8353], ["O", 0.8712, 0.8553, 0.8072], ["Si", 0.6794, 0.5192, 0.655], ["O", 0.4622, 0.9588, 0.6447], ["O", 0.4289, 0.7062, 0.8843], ["O", 0.25, 0.54, 0.9264], ["O", 0.9154, 0.2803, 0.8605], ["O", 0.2594, 0.0654, 0.7679], ["O", 0.1774, 0.3247, 0.6454], ["Si", 0.6169, 0.4327, 0.7162], ["O", 0.5467, 0.4318, 0.8025], ["O", 0.1584, 0.0143, 0.9011], ["Tm", 0.3712, 0.3133, 0.7691], ["Si", 0.2785, 0.9636, 0.8915], ["Si", 0.0349, 0.051, 0.8903], ["O", 0.7956, 0.9631, 0.6936], ["O", 0.5197, 0.459, 0.7384], ["Tm", 0.7215, 0.41, 0.7865], ["O", 0.0876, 0.6956, 0.7375], ["O", 0.709, 0.8723, 0.9639], ["O", 0.8396, 0.1714, 0.733], ["O", 0.3397, 0.1626, 0.9652], ["O", 0.4826, 0.8604, 0.6968], ["Si", 0.0144, 0.2836, 0.7319], ["O", 0.0211, 0.5267, 0.6437], ["O", 0.3476, 0.7238, 0.9653], ["O", 0.9042, 0.0147, 0.9153], ["O", 0.4254, 0.9617, 0.7461], ["O", 0.1485, 0.3297, 0.9636], ["Tm", 0.0033, 0.8829, 0.7709], ["O", 0.0555, 0.2683, 0.698], ["Si", 0.0604, 0.6613, 0.8064], ["O", 0.3535, 0.3188, 0.8465], ["O", 0.1579, 0.6125, 0.7865], ["O", 0.6205, 0.2834, 0.9619], ["O", 0.8045, 0.0607, 0.8257], ["O", 0.2533, 0.2049, 0.6903], ["O", 0.7629, 0.3562, 0.8917], ["Si", 0.6326, 0.5814, 0.9423], ["O", 0.3808, 0.4394, 0.8968], ["Tm", 0.4987, 0.6642, 0.6768], ["Si", 0.4042, 0.591, 0.91], ["Si", 0.4686, 0.1606, 0.9462], ["O", 0.0663, 0.1255, 0.8098], ["O", 0.3298, 0.4798, 0.6918], ["O", 0.843, 0.1431, 0.964], ["Si", 0.1074, 0.2793, 0.7938], ["O", 0.2342, 0.4825, 0.8558], ["O", 0.7867, 0.6596, 0.9614], ["O", 0.6786, 0.3747, 0.6436], ["Si", 0.1006, 0.4211, 0.9415], ["O", 0.3724, 0.6668, 0.6423], ["O", 0.4333, 0.0073, 0.8034], ["O", 0.5308, 0.283, 0.6963], ["Si", 0.7218, 0.4825, 0.8863], ["O", 0.2308, 0.7319, 0.6803], ["O", 0.9508, 0.6292, 0.6877], ["O", 0.6469, 0.4855, 0.9171], ["O", 0.1669, 0.8355, 0.8132], ["Si", 0.378, 0.1723, 0.6801], ["O", 0.3375, 0.6861, 0.7412], ["Si", 0.4105, 0.0629, 0.7714], ["Si", 0.8504, 0.2316, 0.8271], ["O", 0.9521, 0.9731, 0.8603], ["O", 0.6312, 0.8857, 0.7414], ["O", 0.9741, 0.3155, 0.9188], ["O", 0.1222, 0.2237, 0.8834], ["O", 0.9688, 0.9932, 0.6444], ["O", 0.8172, 0.6591, 0.6407], ["O", 0.0406, 0.5383, 0.8912], ["Si", 0.4686, 0.8492, 0.7342], ["O", 0.507, 0.4801, 0.9659], ["O", 0.5573, 0.6673, 0.9279], ["O", 0.9174, 0.9924, 0.7485], ["O", 0.0609, 0.4515, 0.7369], ["O", 0.6606, 0.5552, 0.6888], ["O", 0.8234, 0.1316, 0.645], ["Si", 0.1659, 0.6102, 0.7509], ["O", 0.7365, 0.2781, 0.8174], ["O", 0.0068, 0.5851, 0.8382], ["O", 0.1107, 0.2578, 0.7567], ["O", 0.1756, 0.8337, 0.9654], ["Si", 0.3147, 0.8403, 0.9494], ["O", 0.0327, 0.4976, 0.9632], ["Si", 0.8261, 0.9908, 0.659], ["O", 0.3546, 0.7656, 0.8341], ["Si", 0.7976, 0.9991, 0.7302], ["O", 0.4983, 0.6092, 0.8368], ["O", 0.4285, 0.1213, 0.9127], ["O", 0.7771, 0.4695, 0.73], ["Si", 0.0199, 0.6525, 0.8713], ["O", 0.993, 0.0032, 0.9661], ["Si", 0.3779, 0.6448, 0.8507], ["Si", 0.9207, 0.3673, 0.8898], ["O", 0.3744, 0.1804, 0.6438], ["O", 0.4638, 0.0012, 0.9628], ["O", 0.6268, 0.4627, 0.8575], ["Si", 0.3296, 0.9052, 0.8299], ["O", 0.8678, 0.6381, 0.8818], ["O", 0.3408, 0.0108, 0.6889], ["O", 0.9209, 0.629, 0.787], ["O", 0.881, 0.7507, 0.7334], ["Si", 0.2644, 0.3578, 0.8701], ["Si", 0.3739, 0.8906, 0.6755], ["Si", 0.8605, 0.0091, 0.9495], ["O", 0.9834, 0.3163, 0.8028], ["Si", 0.0766, 0.6717, 0.664], ["O", 0.5339, 0.2296, 0.7653], ["Si", 0.9245, 0.6383, 0.7233], ["Si", 0.9154, 0.9956, 0.8261], ["O", 0.6834, 0.8446, 0.6434], ["O", 0.1255, 0.8119, 0.6419], ["O", 0.3091, 0.8564, 0.9152], ["O", 0.3695, 0.0083, 0.8594], ["O", 0.2728, 0.3969, 0.7972], ["O", 0.5304, 0.5147, 0.6418]]}, "definitions": "The barrier for holes is the channel's valence edge less the insulator's, and that for electrons is the insulator's conduction edge less the channel's. By our own rule, the glass's valence edge passes over one filled level for every 20 anions, which in oxides usually puts it 0.2 to 0.7 eV under the highest, and with nitrogen can put it further. Its conduction edge passes over up to as many empty levels that are spread over fewer than ten atoms.", "run_times": ["r²SCAN and HSE06 on the channel's crystal in our DFT code (8 atoms): 8 s on 16 vCPUs (Intel Xeon).", "melt, quench and vibrations of the glass with PET-MAD, 6 runs (115 atoms): 1,721 to 2,718 s each on 4 vCPUs (AMD EPYC).", "r²SCAN relaxation of the glass in our DFT code, 6 runs (115 atoms): 211 to 540 s each on 16 vCPUs (Intel Xeon).", "levels of the glass in our DFT code, once with HSE06 and twice with dielectric-dependent PBE0, 6 runs (115 atoms): 293 to 575 s each on 16 vCPUs (Intel Xeon).", "melt and quench of the insulator on the channel with PET-MAD, 10 runs (286 atoms): 1,356 to 2,663 s each on 16 vCPUs (AMD EPYC).", "r²SCAN relaxation of the stack in our DFT code, 10 runs (382 atoms): 235 to 576 s each on 16 vCPUs (Intel Xeon)."]}